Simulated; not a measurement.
{"material": "amorphous As₂₄Ge₁₃Te₆₃", "family": "selector and phase-change alloys", "design": {"base": "Te", "second": "As", "second_percent": 24, "third": "Ge", "third_percent": 13, "fourth": null, "fourth_percent": 0}, "nominal_atomic_percent": {"As": 24.0, "Ge": 13.0, "Te": 63.0}, "method": "One cell of this glass, which learned potentials quenched from the melt and DFT then relaxed. One cell's values scatter about the glass's. The melts were cooled under a load, which was chosen to bring six trial glasses near their measured densities. So fast a quench leaves more disorder than a real glass has, and the composition may really crystallise or unmix. VASP then calculated the cells in r²SCAN+rVV10 at one k-point, without spin. A cell counts as relaxed if no force is over 0.15 eV/Å. A learned potential proposes how the ions follow a strain or a field, and directions in which it slides are pinned. That can leave one cell's modulus a fifth too high. The moduli are Voigt's averages, an upper bound. Neighbours are counted within 0.4 Å of the sum of their covalent radii but not across four-membered rings, and their means are over the atoms. The mean bond length averages each kind of bond's median. The formation energy is from the elements' crystals and molecules, whose runs had their own cutoff and k-meshes, with no correction. The electrons' responses are plain r²SCAN's. The spectrum is of independent electrons on a finer mesh, with the empty bands raised by HSE06's shift. Tauc's line is fitted where α is 100,000 to 400,000 per cm. The index is at 1550 nm, from that spectrum alone. The index leaves out the defects' absorption, below the Tauc gap or under 0.25 eV in r²SCAN. A nearly gapless cell's index can be a fifth from the others'.", "check_against_measurements": {"summary": "Against measurements on chalcogenide films and glasses, this method's mean error, and its root-mean-square error in a change, were: density 3% low and 4% (32 cases, and 1 with no value); Young's modulus 14% low and 20% (32 cases); index 7% high and 11% (18 cases); dielectric constant κ 4% high and 24% (8 cases, and 2 with no value); Tauc gap 22% low and 29% (27 cases). Over amorphous materials of all sorts, they were 1% high and 2% for 50 bond lengths, and 1% high and 13% for 53 coordination numbers. Between like materials the Tauc gap did no better than predicting no change. There were too few cases to judge dielectric constant κ. No formation energy or thermal conductivity was compared.", "properties": {"density": {"bar": "met", "least_change_taken_as_resolved": "10%"}, "Young's modulus": {"bar": "missed, with an error in a change of 20%, against a bar of 13% and 44% for predicting no change", "least_change_taken_as_resolved": "22%"}, "refractive index": {"bar": "missed, with an error in a change of 11%, against a bar of 3.5% and 22% for predicting no change", "least_change_taken_as_resolved": "13%"}, "mean bond length": {"bar": "missed, with an error in a change of 2.7% among films, against a bar of 2% and 22% for predicting no change", "least_change_taken_as_resolved": "4%"}, "mean coordination number": {"bar": "missed, with an error in a change of 13% (15% among films), against a bar of 10% and 69% for predicting no change", "least_change_taken_as_resolved": "17%"}}, "failed": {"Tauc gap, between like materials": "an error in a change of 29%, against a bar of 9% and 24% for predicting no change"}}, "doubts": ["Its gap in r²SCAN is under 0.25 eV on the spectrum's finer mesh, and defect levels often inflate such a cell's ε∞, which here is 15.3."], "atoms_in_the_cell": {"As": 24, "Ge": 13, "Te": 63}, "density_g_per_cm3": 5.289, "youngs_modulus_gpa": 17.339, "mean_coordination": 2.56, "mean_bond_length_angstrom": 2.66, "formation_energy_ev_per_atom": 0.099, "static_dielectric_constant": 18.969, "refractive_index": 4.343, "tauc_gap_ev": 0.634, "bulk_modulus_gpa": 15.13, "shear_modulus_gpa": 6.623, "electronic_dielectric_constant": 15.323, "hse06_gap_between_levels_at_gamma_ev": 0.574, "failures": [], "structure_from_the_learned_potential": {"cubic_cell_side_angstrom": 14.821, "positions_angstrom": {"As": [[8.147, 8.574, 11.298], [1.669, 2.342, 14.503], [9.876, 13.345, 8.134], [0.781, 6.766, 3.885], [7.706, 9.479, 13.59], [1.85, 9.731, 4.317], [0.705, 0.163, 9.998], [7.076, 3.502, 2.929], [8.156, 9.198, 4.717], [5.018, 7.105, 10.108], [0.595, 10.933, 2.533], [7.379, 13.133, 12.905], [3.845, 8.995, 3.04], [12.039, 13.849, 14.438], [7.695, 5.751, 3.703], [11.812, 1.358, 5.724], [8.082, 11.776, 8.885], [7.126, 0.817, 5.566], [7.623, 8.788, 7.981], [1.918, 2.322, 10.027], [2.81, 2.175, 7.738], [6.284, 9.902, 6.173], [3.163, 1.181, 12.889], [6.194, 9.269, 9.948]], "Ge": [[12.512, 13.983, 2.879], [14.221, 4.132, 12.246], [6.619, 1.511, 14.589], [7.151, 13.456, 10.473], [0.902, 13.547, 3.749], [9.384, 10.611, 10.652], [8.239, 6.693, 1.45], [13.549, 9.481, 11.119], [14.47, 7.377, 1.786], [7.069, 5.04, 13.436], [4.755, 0.792, 8.36], [11.799, 6.608, 11.337], [14.104, 6.733, 7.782]], "Te": [[0.978, 14.364, 7.485], [10.061, 8.48, 1.886], [1.96, 6.639, 7.253], [2.759, 8.738, 8.786], [2.809, 12.032, 5.281], [1.569, 7.849, 0.05], [10.003, 3.398, 6.02], [14.39, 7.064, 11.033], [8.887, 0.45, 9.66], [6.169, 7.484, 14.638], [12.644, 10.063, 13.471], [13.014, 5.484, 0.746], [13.442, 13.055, 5.099], [1.722, 10.604, 0.212], [2.093, 4.661, 13.308], [4.234, 1.145, 2.84], [13.665, 5.583, 5.211], [11.375, 4.091, 11.767], [10.857, 1.357, 14.282], [14.671, 3.833, 9.532], [5.69, 11.106, 13.208], [12.463, 13.22, 10.396], [4.396, 4.333, 7.92], [7.577, 10.302, 2.383], [7.268, 2.125, 12.19], [9.366, 4.86, 14.783], [7.318, 6.181, 7.659], [10.954, 7.782, 13.567], [6.536, 14.364, 3.17], [13.199, 9.571, 2.33], [5.048, 3.172, 4.611], [13.849, 9.297, 6.795], [14.302, 2.281, 6.339], [4.979, 7.868, 5.16], [14.345, 14.2, 1.066], [4.976, 11.345, 2.861], [5.486, 13.903, 6.587], [11.649, 8.213, 5.551], [1.725, 11.587, 7.896], [9.731, 12.005, 12.872], [14.435, 1.579, 13.004], [6.624, 2.596, 8.414], [4.605, 14.054, 10.426], [4.563, 3.371, 12.227], [10.199, 10.675, 5.531], [3.957, 7.693, 12.384], [8.618, 0.578, 1.126], [11.599, 1.615, 3.134], [1.136, 1.428, 4.289], [10.907, 6.953, 8.895], [14.355, 3.458, 2.225], [10.845, 3.963, 8.908], [7.238, 5.506, 10.475], [10.785, 12.564, 1.594], [9.228, 13.901, 5.583], [14.327, 12.724, 12.41], [4.628, 14.595, 14.542], [13.051, 1.099, 9.85], [5.585, 3.837, 0.672], [0.958, 10.806, 10.923], [11.59, 9.923, 9.287], [1.938, 4.808, 2.598], [10.286, 5.246, 3.919]]}}, "structure_relaxed_by_dft": {"cubic_cell_side_angstrom": 15.015, "positions_angstrom": {"As": [[8.135, 8.459, 11.365], [1.713, 2.378, 14.854], [9.97, 13.247, 8.228], [0.996, 6.99, 3.728], [7.761, 9.551, 13.613], [1.899, 10.186, 4.323], [0.695, 14.965, 10.388], [7.041, 3.9, 2.89], [8.476, 9.36, 4.567], [5.414, 6.866, 9.398], [0.75, 11.338, 2.426], [7.614, 13.245, 13.118], [4.044, 9.533, 3.236], [11.7, 13.735, 14.797], [8.006, 6.127, 3.427], [11.372, 1.478, 5.806], [8.223, 11.712, 9.14], [7.378, 0.425, 6.013], [7.974, 8.989, 7.945], [1.997, 2.061, 10.27], [2.789, 1.763, 7.965], [6.748, 10.208, 6.137], [3.176, 1.054, 13.264], [6.322, 9.148, 9.807]], "Ge": [[12.439, 14.084, 3.016], [14.592, 3.783, 12.244], [6.677, 1.725, 14.881], [7.283, 13.456, 10.665], [0.741, 14.116, 3.799], [9.601, 10.432, 10.793], [8.524, 6.937, 1.131], [13.839, 9.613, 11.15], [14.824, 7.665, 1.66], [6.741, 5.396, 13.555], [4.848, 0.534, 8.659], [12.135, 6.665, 11.27], [14.308, 6.697, 7.732]], "Te": [[0.221, 14.207, 7.918], [10.153, 8.888, 1.393], [1.984, 6.552, 7.29], [2.736, 8.448, 9.144], [2.644, 12.578, 5.329], [1.75, 8.069, 14.889], [9.896, 3.729, 6.036], [14.681, 7.166, 10.94], [8.906, 0.252, 9.599], [6.217, 7.751, 0.006], [13.018, 10.083, 13.567], [13.249, 5.832, 0.658], [13.667, 13.014, 5.027], [2.145, 10.785, 0.248], [1.731, 4.685, 13.589], [4.125, 1.774, 4.356], [14.131, 5.741, 5.125], [11.854, 4.097, 11.809], [10.712, 1.176, 14.408], [0.08, 3.736, 9.649], [5.83, 11.313, 13.445], [12.756, 13.489, 11.7], [4.198, 4.034, 8.158], [7.643, 10.523, 2.34], [7.145, 2.151, 12.352], [9.271, 5.127, 14.442], [7.597, 6.418, 7.147], [11.153, 7.926, 13.373], [6.331, 0.356, 3.546], [13.611, 9.912, 2.211], [5.262, 4.299, 4.774], [14.088, 9.294, 6.855], [13.819, 2.187, 6.721], [5.031, 8.346, 5.419], [14.162, 14.287, 1.035], [5.307, 11.811, 3.357], [5.694, 13.747, 7.004], [12.059, 8.12, 5.341], [1.814, 11.903, 7.978], [9.807, 11.845, 13.103], [14.589, 1.489, 13.498], [6.533, 2.543, 8.82], [4.693, 14.027, 10.778], [4.55, 3.171, 12.401], [10.596, 10.634, 5.472], [3.67, 7.155, 11.422], [8.741, 1.203, 1.353], [11.722, 1.603, 3.256], [0.548, 1.71, 4.649], [11.196, 6.964, 8.826], [14.485, 3.757, 2.143], [11.143, 3.983, 8.832], [7.718, 5.482, 9.732], [10.51, 12.761, 1.949], [9.187, 13.543, 5.662], [0.068, 12.573, 13.137], [4.761, 14.971, 0.039], [13.293, 0.964, 10.496], [5.518, 4.027, 0.679], [1.073, 10.99, 11.057], [11.862, 9.943, 9.291], [1.958, 4.877, 2.55], [10.512, 5.284, 3.747]]}}, "run_times": ["melt and quench on a learned NEP in LAMMPS, and an anneal on PET-MAD-S 1.6, 6 runs (100 atoms): 1,277 to 1,502 s each on 4 vCPUs (AMD EPYC).", "r²SCAN+rVV10 relaxation in VASP, 6 runs (100 atoms): 894 to 2,754 s each on 16 vCPUs (AMD EPYC).", "r²SCAN response to a field in VASP, 3 runs (100 atoms): 2,431 to 4,236 s each on 16 vCPUs (AMD EPYC).", "r²SCAN+rVV10 force constants in VASP, 3 runs (100 atoms): 690 to 1,059 s each on 16 vCPUs (AMD EPYC).", "r²SCAN+rVV10 elastic constants in VASP, 6 runs (100 atoms): 915 to 3,003 s each on 16 vCPUs (AMD EPYC).", "HSE06 levels in VASP, 4 runs (100 atoms): 250 to 319 s each on 16 vCPUs (AMD EPYC).", "r²SCAN optical spectrum in VASP, 4 runs (100 atoms): 529 to 2,343 s each on 16 vCPUs (AMD EPYC).", "r²SCAN response to a field in VASP, with no result: 110 s on 16 vCPUs (AMD EPYC)."]}